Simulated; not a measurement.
{"formula": "TiRh2Cu", "space_group": "Pmmn", "property": "relaxed structure and formation energy", "method": {"name": "r²SCAN", "program": "dft", "known_error": "On alloys and other crystals with few anions or none in our tests, it missed measured formation enthalpies by 0.05 eV per atom and volumes by 1.5% on average. Its competing phases and elements may have used any of our builds. Put on one zero, their energies agreed within 0.13 meV per atom in nine of ten, but about one magnetic run in fifty ended in another state."}, "notes": ["The hull is built from a list of measured and predicted phases of these elements, in the same method. Most of those were relaxed by a learned potential and then loosely by DFT, which in a few left the potential's cell as it was.", "In our tests the cohesive energies of 22 transition metals missed by 0.4 eV per atom on average, and a compound carries its elements' errors in proportion.", "The states at the Fermi level are averaged over about 0.1 eV.", "The formation energy is relative to ω-Ti (lower in r²SCAN than its usual form), fcc Rh and fcc Cu."], "values": {"formation_energy_eV_per_atom": -0.566, "energy_above_hull_meV_per_atom": 23, "cohesive_energy_eV_per_atom": 5.43, "band_gap_eV": 0.0, "states_at_fermi_level_per_eV_per_atom": 0.78, "unenhanced_sommerfeld_coefficient_mJ_per_K2_per_mol_of_atoms": 1.83, "density_g_per_cm3": 9.72, "volume_Å3_per_atom": 13.55, "magnetic_order": "none", "dimensions_of_bonding": 3, "is_polar": false, "nearest_neighbours_Å": {"Ti–Rh": 2.59, "Rh–Cu": 2.6}, "neighbours": {"Ti": "8 Rh (2 at 2.59, 4 at 2.60 and 2 at 2.63 Å) and 6 Cu (2 at 2.87, 2 at 2.96 and 2 at 3.20 Å)", "Rh": "4 Ti (1 at 2.59, 2 at 2.60 and 1 at 2.63 Å), 4 Cu (3 at 2.60 and 1 at 2.63 Å) and 4 Rh (2 at 2.89, 1 at 2.95 and 1 at 2.96 Å)", "Cu": "8 Rh (6 at 2.60 and 2 at 2.63 Å) and 6 Ti (2 at 2.87, 2 at 2.96 and 2 at 3.20 Å)"}, "lowest_mixture_of_other_formulas": [{"formula": "TiRh2", "space_group": "Pnma", "share_of_atoms": 0.75, "formation_energy_eV_per_atom": -0.785, "structure_is_from": "OQMD"}, {"formula": "Cu", "share_of_atoms": 0.25}], "energy_above_that_mixture_meV_per_atom": 23}, "structure": {"origin_choice": 2, "cell": {"a": 4.262, "b": 5.912, "c": 4.302}, "sites": [["Ti", "2a", 0.25, 0.25, 0.2222], ["Rh", "4e", 0.25, 0.0004, 0.7275], ["Cu", "2b", 0.25, 0.75, 0.2234]], "relaxed_in": "r²SCAN", "before_relaxation": {"source": "a calculated one from the Alexandria database", "space_group": "Pmmn", "origin_choice": 2, "cell": {"a": 4.305, "b": 5.934, "c": 4.376}, "sites": [["Ti", "2a", 0.25, 0.25, 0.2144], ["Rh", "4e", 0.25, 0.0002, 0.7209], ["Cu", "2b", 0.25, 0.75, 0.2159]]}}, "notes_on_the_results": {"notes": ["DFT reaches this structure both by itself and after a learned potential has taken the relaxation's first steps. No distortion of lower symmetry was looked for, except any that an order of spins or orbitals brings, so the crystal may be unstable against one.", "Another structure of this formula, one from Alexandria in space group P4/mmm, lies 13 meV per atom below the crystal. That structure has a formation energy of −0.579 eV per atom and 13.4 Å³ per atom, and is listed with 4 atoms in its primitive cell. On its own mesh of k-points, that structure's gap is zero in r²SCAN.", "No lower state came from starting with parallel or opposed spins."]}, "run_times": {"relaxation_and_ground_state": ["The learned potential PET-MAD, first guess at the structure, which DFT may not use (8 atoms): 13 s on 4 vCPUs (AMD EPYC).", "r²SCAN single point, 10 runs (8 atoms): from 7 s (90 k-points, spin-polarised) to 23 s (280 k-points, spin-polarised, light settings) on 4 vCPUs, summing to 2.5 min.", "r²SCAN single point, 2 runs (16 atoms, 140 k-points, spin-polarised, light settings): 10 to 11 s each on 16 vCPUs (AMD EPYC).", "r²SCAN relaxation (8 atoms, 350 k-points, 6 steps): 16 s on 16 vCPUs (AMD EPYC).", "r²SCAN relaxation (8 atoms, 144 k-points, 5 steps): 17 s on 4 vCPUs (AMD EPYC).", "r²SCAN single point with band energies (8 atoms, 392 k-points, bands at 354 k-points): 9 s on 16 vCPUs (AMD EPYC).", "Together these used 24 vCPU-minutes."]}}